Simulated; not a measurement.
{"formula": "HfTiO4", "space_group": "P2_12_12", "property": "orbital make-up of the electronic states", "method": {"name": "r²SCAN, with Löwdin's projections of the states", "program": "our DFT code", "known_error": "In our tests on 61 crystals, our DFT code and VASP agreed within 0.05 eV on a centre and 1 point on a share nine times in ten, but another choice of orbitals often changes a share by 10 to 60% of itself, and typically moves a centre by 0.1 eV, or by 0.3 for an early metal's d and 0.7 for a metal's p."}, "notes": ["Our DFT code projects the states on free atoms' orbitals, made orthogonal by Löwdin's method, and our own script averages over energy, so counts and shares are approximate.", "A shell's centre is the mean energy of the middle 80% of its filled states, over all its element's atoms, and its marks are the means around their 10% and 90% points. Its count includes its share of the bonds, so a formally empty shell has one too.", "What a shell has below the lowest energy that is counted, as in the 2s bands of N, O and F, is left out, so its count can be short.", "Energies are from the valence-band top, and states are counted down to −12 eV. A shell may have gaps between its marks, so its centre is a mean and needn't be a level. Weight in a distant band can pull a mark far out, and the centre too.", "The shares of the highest filled and the lowest empty state are means over any states that are degenerate with them. Those within 0.3 eV can differ, since a flatter band nearby can outweigh that state.", "The rest of the states lies in shells that aren't named, such as most elements' outer s, or in no orbital, as between the atoms. Most metals' empty p shells aren't projected on, so their neighbours' counts and shares take in part of that weight.", "These states are calculated without spin–orbit coupling, which would split Hf 5d.", "The remaining notes are on the crystal's structure and ground state.", "In a wide-gap oxide of Ti, V, Nb, Ta, Mo or W, the gap in r²SCAN is typically 0 to 15% below the measured edge of absorption, by our tests."], "structure": {"cell": {"a": 4.707, "b": 5.083, "c": 5.635}, "sites": [["Hf", "2a", 0, 0, 0.0805], ["Ti", "2b", 0, 0.5, 0.4276], ["O", "4c", 0.2192, 0.3393, 0.147], ["O", "4c", 0.2358, 0.8246, 0.3748]], "relaxed_in": "r²SCAN", "starting_structure": "a calculated one from the Materials Project"}, "values": {"filled_shells": {"Hf 5d": {"electrons_per_atom": 1.7, "centre_eV": -3.22, "lower_mark_eV": -4.4, "upper_mark_eV": -1.1}, "Ti 3d": {"electrons_per_atom": 1.9, "centre_eV": -3.1, "lower_mark_eV": -4.3, "upper_mark_eV": -1.1}, "O 2p": {"electrons_per_atom": 4.9, "centre_eV": -2.22, "lower_mark_eV": -4.2, "upper_mark_eV": -0.5}}, "shares_within_0.3_eV_of_the_valence_band_top_percent": {"O 2p": 95, "Hf 5d": 2, "Ti 3d": 2, "the rest": 1}, "shares_within_0.3_eV_of_the_conduction_band_bottom_percent": {"Ti 3d": 90, "O 2p": 6, "Hf 5d": 2, "the rest": 2}, "shares_of_the_highest_filled_state_percent": {"O 2p": 98, "Hf 5d": 1, "the rest": 1}, "shares_of_the_lowest_empty_state_percent": {"Ti 3d": 97, "Hf 5d": 1, "O 2p": 1}}, "ground_state": {"method": "r²SCAN", "program": "our DFT code", "energy_above_hull_meV_per_atom": 44, "magnetic_order": "none"}, "notes_on_the_results": {"notes": ["The remaining notes are on the crystal's structure and ground state.", "Another structure of this formula, one from the Materials Project in space group P1, lies 15 meV per atom below the crystal."]}, "run_times": {"this_property": ["Our DFT code, r²SCAN single point with density of states (12 atoms, 150 k-points, 1,320-point k-mesh for the density of states): 23 s on 16 vCPUs (AMD EPYC)."]}}